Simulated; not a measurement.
{"material": "amorphous Si₈₆Zr₁₄ oxynitride with 66% N", "nominal_atomic_percent": {"N": 39.64, "O": 20.42, "Si": 34.35, "Zr": 5.59}, "how_its_cells_were_made": "The learned potential PET-MAD-S 1.6 cooled 6 melts of about 99 atoms (starting temperature 3800 to 4300 K) at 83 to 94 K/ps, with its pressure corrected to DFT's, to 45% of their starting temperature, and then to 300 K in a few ps. VASP, in r²SCAN+rVV10 without spin, then relaxed each glass's atoms and volume at 0 K. Springs kept the hot anions from pairing. So fast a quench leaves more disorder than a real glass has, and the composition may really crystallise or unmix.", "cell": "Number 6 of 6. One cell's values scatter about the glass's.", "atoms_in_the_cell": {"N": 38, "O": 21, "Si": 34, "Zr": 5}, "structure": {"method": "A learned potential's quench, last relaxed in r²SCAN+rVV10 by our DFT code.", "cubic_cell_side_angstrom": 10.47, "positions_angstrom": {"N": [[9.09, 0.34, 2.12], [7.95, 5.34, 7.76], [7.96, 3.7, 3.53], [1.22, 2.21, 7.13], [7.68, 8.93, 2.58], [9.62, 3.68, 9.09], [5.78, 0.04, 0.36], [3.23, 5.1, 7.74], [0.3, 10.42, 5.78], [1.69, 6.94, 3.05], [3.62, 8.94, 1.74], [5.74, 0.67, 5.96], [9.64, 6.58, 9.45], [5.53, 5.46, 6.05], [7.39, 1.23, 3.93], [1.84, 7.42, 0.14], [10.35, 1.34, 10.1], [0.49, 5.67, 7.46], [4.25, 8.51, 9.52], [8.39, 9.32, 10.22], [3.22, 2.92, 9.71], [4.0, 2.8, 6.48], [6.77, 9.6, 8.22], [9.88, 5.64, 3.35], [9.97, 7.87, 1.54], [0.14, 5.21, 0.82], [7.53, 1.67, 9.81], [9.43, 3.13, 1.49], [6.44, 6.97, 9.04], [5.55, 8.26, 6.59], [8.04, 9.65, 5.35], [2.17, 1.71, 4.56], [9.7, 8.14, 7.01], [5.42, 2.61, 3.59], [1.86, 7.0, 5.97], [2.35, 9.35, 4.24], [4.02, 7.53, 4.18], [5.43, 4.19, 8.69]], "O": [[4.99, 10.29, 3.62], [3.3, 2.49, 2.09], [8.07, 5.78, 5.18], [6.43, 7.51, 4.24], [1.23, 3.69, 3.01], [9.55, 2.31, 5.29], [3.76, 5.53, 0.07], [9.18, 1.3, 7.66], [7.42, 6.09, 2.47], [1.08, 1.27, 2.07], [1.69, 8.33, 8.17], [5.62, 3.23, 1.16], [10.05, 8.28, 4.25], [5.71, 7.69, 1.37], [2.26, 10.23, 9.75], [3.05, 0.24, 6.5], [4.63, 0.94, 8.39], [7.65, 4.77, 10.44], [4.16, 5.01, 2.66], [2.03, 4.3, 5.48], [7.26, 3.34, 6.08]], "Si": [[3.68, 4.53, 9.33], [7.2, 4.99, 6.26], [5.28, 7.12, 5.3], [0.02, 4.43, 2.33], [6.77, 5.3, 9.1], [1.94, 5.41, 6.64], [3.83, 9.18, 3.38], [2.34, 2.77, 5.93], [9.09, 2.01, 9.13], [1.98, 2.25, 2.96], [5.67, 1.15, 4.3], [8.89, 9.18, 1.36], [0.27, 6.87, 0.3], [9.64, 9.09, 5.64], [9.26, 4.32, 0.17], [5.51, 8.22, 8.37], [4.62, 4.34, 7.04], [1.94, 0.13, 5.25], [4.37, 1.15, 6.83], [4.55, 3.48, 2.47], [6.6, 9.71, 6.44], [7.16, 10.43, 9.78], [10.14, 1.47, 1.3], [8.04, 2.65, 4.82], [10.29, 1.46, 6.48], [8.14, 10.19, 3.62], [9.61, 5.22, 8.31], [0.74, 7.42, 7.24], [6.73, 7.54, 2.65], [2.33, 7.6, 4.48], [0.03, 7.23, 3.06], [8.27, 5.34, 3.63], [4.89, 9.05, 0.63], [2.48, 8.6, 9.57]], "Zr": [[3.31, 6.7, 1.69], [8.33, 7.9, 8.65], [7.28, 2.4, 2.06], [1.78, 1.55, 9.14], [5.16, 2.04, 9.92]]}}, "density": {"method": "The volume that VASP's r²SCAN+rVV10 gave after the learned potential's quench.", "known_error": "It was 4% from the measured density (root mean square) in 45 oxide glasses and dense films.", "g_per_cm3": 3.3}, "thermal_conductivity": {"method": "Calculated by the harmonic theory of Allen and Feldman, in r²SCAN+rVV10 without spin, by our plane-wave PAW DFT code. That relaxed the cell's atoms again at its volume, to 0.003 eV/Å, and found its force constants by perturbation theory, at 500 eV and Γ. They were interpolated to 4×4×4 wavevectors, with the long-ranged forces of the Born charges. A mode's diffusivity sums its couplings to the others by the heat flux, and we gave that sum's delta function a Gaussian's standard deviation of 1.7 meV, which is four spacings of the lower half of the modes. The modes have Bose–Einstein statistics, and the structure is frozen at every temperature. Anharmonicity, the long free paths of sound waves, any electrons' heat and a film's interfaces are left out.", "known_error": "It usually reads low, and it failed its check on films. For about 55 bulk oxide glasses at room temperature, it gave a median 0.8 of the measured value, and 0.65 to 1.1 for eight in ten. About a quarter of those were measured as diffusivities, which we multiplied by our own heat capacities. For 19 oxide and nitride films the median was 0.8 too, but that range was 0.5 to 1.6, and it predicted the changes between one laboratory's films no better than assuming none. In–Zn and In–Ga–Zn oxides read 0.45 to 0.75, and no oxide of Hf or Zr could be checked. Other temperatures are nearly unchecked, and the cold values can be much lower still, as Si₃N₄'s was at 100 K.", "at_300_k_w_per_m_k": 1.09, "along_x_y_and_z_at_300_k_w_per_m_k": [1.07, 1.07, 1.12], "by_temperature_w_per_m_k": {"100 K": 0.428, "150 K": 0.663, "200 K": 0.845, "250 K": 0.983, "300 K": 1.09, "400 K": 1.23, "500 K": 1.32, "600 K": 1.38}}, "dielectric_response": {"method": "Perturbation theory in r²SCAN+rVV10 by our DFT code, on a shifted 2×2×2 mesh, with the ions' part from the harmonic modes at Γ. One soft mode can dominate that part in a cell.", "known_error": "These weren't themselves checked against measurements. In 356 oxide cells both constants were a median 2% above those of a method in VASP, whose static constant erred by about 25% against measured oxides. That one was 1.6 to 1.8 times too high for five of nine films with much La or Zr, and only 0.4 to 0.6 of the four highest measured constants, those of Nb₂O₅, SrTa₂O₆, LaLuO₃ and a bismuth borate.", "electronic_dielectric_constant": 3.92, "static_dielectric_constant": 9.26, "mean_born_charges_e": {"N": -2.47, "O": -2.04, "Si": 3.34, "Zr": 4.59}}, "run_times": ["r²SCAN+rVV10 relaxation, perturbation theory with a field and Allen–Feldman sums in our DFT code (98 atoms): 382 s on 16 vCPUs (AMD EPYC)."]}